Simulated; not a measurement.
{"formula": "VOF", "space_group": "C2", "property": "band gap", "method": {"name": "HSE06, without phonons or spin–orbit coupling", "program": "dft", "known_error": "In our tests on seven magnetic oxides of Ti or V, HSE06's gap was 0.9 to 2.2 eV wider than the measured one."}, "notes": ["HSE06 can hold up moments and open a false gap in a compound that is really a metal, as many with one d electron or a mixed valence are.", "The remaining notes are on the crystal's structure and ground state.", "r²SCAN+U can choose the wrong magnetic order, or give one to a crystal that really has none."], "values": {"band_gap_eV": 2.23, "gap_type": "direct", "valence_top_at": "Γ", "conduction_bottom_at": "Γ", "least_direct_gap_eV": 2.23, "sizes_of_the_largest_moments_within_atomic_spheres_μB": {"V": 1.52}}, "structure": {"cell": {"a": 6.538, "b": 6.564, "c": 12.294, "beta": 90.05}, "sites": [["V", "2a", 0, 0, 0], ["V", "2b", 0, 0.0611, 0.5], ["V", "4c", 0.0009, 0.061, 0.2492], ["V", "4c", 0.03, 0.5223, 0.6254], ["V", "4c", 0.0303, 0.5311, 0.1247], ["O", "2a", 0, 0.7124, 0], ["O", "2b", 0, 0.3448, 0.5], ["O", "4c", 0.0014, 0.3474, 0.2492], ["O", "4c", 0.1818, 0.0298, 0.8755], ["O", "4c", 0.185, 0.0367, 0.3745], ["F", "2a", 0, 0.3212, 0], ["F", "2b", 0, 0.7381, 0.5], ["F", "4c", 0.0017, 0.74, 0.2499], ["F", "4c", 0.2098, 0.0291, 0.1249], ["F", "4c", 0.211, 0.0527, 0.6254]], "relaxed_in": "r²SCAN+U (U = 1 eV on V)", "starting_structure": "a calculated one from the Alexandria database"}, "ground_state": {"method": "r²SCAN+U", "program": "dft", "energy_above_hull_meV_per_atom": 7, "band_gap_eV": 0.81, "magnetic_order": "ferromagnetic"}, "notes_on_the_results": {"notes": ["Both edges belong to the majority spin.", "The remaining notes are on the crystal's structure and ground state.", "The crystal lies 7 meV per atom above another structure of this formula, one from our own calculations in space group Pmn2_1."]}, "run_times": {"this_property": ["HSE06 single point with band energies (24 atoms, 36 k-points, bands at 3 k-points, spin-polarised): 3.4 min on 16 vCPUs (Intel Xeon)."]}}